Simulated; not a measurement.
{"film": "amorphous In–Hf oxide (In:Hf = 5:1)", "defect": "one added H", "series": "Added H atoms in amorphous In–Hf oxide (In:Hf = 5:1), from site to site", "method": "Plane-wave PAW DFT in our DFT code, at the one k-point (¼, ¼, ¼) and at the film's own fixed lattice. r²SCAN found the structures, with the middle of a smooth cutoff at 330 eV in the searches and then at 540 eV. HSE06, DD-PBE0 and HISS are single points at those structures, at 510 eV. DD-PBE0 has 1/ε∞ = 0.243 of exact exchange, by the film's calculated ε∞, and HISS is a double range-separated hybrid. An even number of electrons was relaxed without spin, and then tested for a lower magnetic state in r²SCAN, but in the hybrids only at saddles with a narrow gap. \"HSE06, relaxed\" is no single point, but has each structure converged again in HSE06. At each charge DFT relaxed starting structures about the site, and for a full shell that stayed there a learned potential proposed more. The lowest form at the site was taken, which needn't be the lowest in the cell. Where hops were searched, it then settled, step by step, into any lower minimum that it reaches with its electrons kept, either over less than 0.2 eV or, if that minimum is no hop away, by a way no higher than its lowest hop. Values are for the settled form unless they say otherwise. H was searched throughout one sphere, of radius 3.5 Å about an O, so its forms lie at different places. At +1 it's a hydroxyl. At −1 it was searched as H⁻ on metal, and separately as a hydroxyl beside two electrons that metals trap within 4.2 Å of the H, and a level takes the lower of those in each method unless it says otherwise. That second search mostly began by drawing two metals together as the O between them made way, or by making room for a lone pair on any Sn, Sb or Ge. It had no learned potential, hops or settling, so how fast its form arises is unknown, and charge 0 wasn't started from it. A hop moves an O or H by over 1.5 Å to another site, or changes what an H is bonded to. It keeps any trapped electrons at every minimum and saddle on its way, and in r²SCAN has a barrier back of at least 0.15 eV. Its barrier is r²SCAN's highest saddle over the start, with no zero-point energy or correction for images. Where it has several, those within 0.1 eV of that one were tested too, and some lower ones, as where its prefactor is large. Its rate adds the waiting time over any of them that lengthens the wait by a quarter or more in some method. An untested one may still be the slowest. A rate is along that one way, and counts no time in any minimum but the start. A hop's end may fall further. A single hop may be undone, so these aren't the activation energies of diffusion. Climbing-image nudged elastic bands (NEBs) ran towards the likeliest neighbouring minima. A saddle was sought at each hump, and any that converged was relaxed down both sides, until saddles, or NEBs with no hump, joined the two ends, or a few rounds had run. The lowest hops found are given, with each sort of end in turn. Rates are from harmonic transition-state theory with quantum modes and no thermal expansion, times Skodje and Truhlar's tunnelling factor for a parabolic barrier. A prefactor is one saddle's rate divided by exp(−barrier/kT), so it includes the zero-point energy, which the barrier leaves out. Every method's rate has r²SCAN's prefactor, in which any other mode within 15 cm⁻¹ of zero counts as 15. The modes are the whole cell's, at the lower cutoff. Structures and charges are r²SCAN's. A metal counts as bonded to O and to H within 2.65 and 2.45 Å for In and 2.75 and 2.45 Å for Hf. A bond to O is broken or made if it passes that by 0.15 Å on both sides. Coordinates are in Å from the O, the vacant site, the H or the middle of two H.", "film's_making": "The film is modelled by 6 cubic and periodic cells of 155 atoms, with no surface and no hydrogen of their own. They're fully oxidised (In at +3, Hf at +4), so no cation dopes them, and they have no carriers. A learned potential cooled each from a melt, at 30 K/ps from 1,900 to 700 K, at no pressure. Its cations began mixed at random, and cells so small can't show whether they would separate. 5 more of this film's cells were dropped for beginning to crystallise. r²SCAN relaxed the cells to zero pressure, though a cube keeps a shear stress, mostly of 1 to 2 GPa, and aged them: it put a vacancy (neutral, and +2) or a proton at each O, or a hydride beside each metal atom, relaxed, undid that and relaxed again, and kept forms that were over 0.04 eV lower with no O–O or metal–metal bond. A wider search can still find lower ones. A sputtered or ALD film isn't made so, and its structure may differ.", "known_errors": "A random sample of defects was repeated, across some tens of amorphous oxides of In or Sn with various other cations. At the same structures, 55 r²SCAN barriers differed in VASP by 0.04 eV (root mean square; 5% of their mean). Against the RPA at the same structures, 227 barriers differed by 14% of their mean in r²SCAN, 8% in HSE06, 7% in DD-PBE0 and 18% in HISS (root mean squares). On average r²SCAN's were 7% lower, and HISS's 7% higher. The following tests are of the same methods in amorphous In–Ga–Zn oxides, and not in this film. At 34 sites r²SCAN's search was repeated with twice the effort and another seed. Of their 50 lowest barriers, 37 stayed within 0.05 eV. The rest moved by a median of 24%, and three several-fold, mostly as the defect began in another form. At the full cutoff and with opposite finite differences, 12 hops' r²SCAN prefactors moved by 0.08 of a decade (root mean square; 20%), but the harmonic approximation itself wasn't tested. Converged again in cells eight times as large, in r²SCAN at the lower cutoff, 61 barriers moved by 0.10 eV (root mean square; 12% of their mean), and most where the defect rearranges the film widely. Nine more had saddles whose filled level lay over r²SCAN's conduction edge or within 0.3 eV of it, and at least four of those ionised. Even with their electrons kept at the defect, the nine fell by 25% on average (17% in HSE06 at those structures), and two by over 75%. ", "lab_check": "Nothing that this method gives for defects in this film has been checked against measurements. Against six measured amorphous oxides with Sn or Mg, HSE06's gaps were on average 31% too narrow, and HISS's and DD-PBE0's 12 and 15% off (root mean squares). What follows is of the same method in oxides of In, Ga and Zn alone. We found no measurement of single hops in a film, or of H⁻'s, so only H⁺'s long-range diffusion was tested. For H⁺ in crystalline In₂O₃, HSE06's diffusivity at 450 °C was 6 times the measured one, within our bar of 30 times, but its activation energy was 44% (0.21 eV) too high, which misses our bar of 25%. In amorphous InGaZnO₄, HSE06's diffusivity (a geometric mean of eight cells) was off from four measured ones by a factor of 12 (from the logarithms' root mean square), within the bar of 30, being about 12 times too low at 100 °C and 19 times too high at 400. Its activation energy was 54% (0.44 eV) over the slope through those four, which misses the bar of 25%, and the other methods' were 46 to 68% over. The search was widened after the first comparison, in which HSE06 had a factor of 14 and 61%. The four are from one study, by way of a later paper's figure, of films rich in H whose ratio we took to be 1:1:1, and don't lie on one line: deuterium's slope up to 200 °C is 0.89 eV, and H's from 300 °C is 1.29. In crystalline ZnO, where we set no bar as measured slopes disagree, HSE06's diffusivity at 300 °C was about 85 times two measured ones, which traps may lower. Models of films' anneals and transistors' drift that were built on like calculations have missed their tests against measurements.", "cell": {"atoms": "In50 Hf10 O95", "side_Å": 12.64, "film's_density_g/cm³": 7.47}, "site": "cell 1, site 90, an O that was chosen at random, apart from its cell's others", "charges": [{"charge": "+1", "start": {"hydrogen_is": "a hydroxyl", "hydrogen": [{"nearest_O_Å": 0.976, "next_O_Å": 1.92, "between_those_O_Å": 2.87, "nearest_O's_metals": "In at 2.09 Å (6 O), In at 2.24 Å (6 O)", "Bader_charge_e": 0.58}]}, "search": "15 relaxations at neighbouring places, 24 NEBs and 30 saddles", "hops": [{"hop": "the proton moves to another O", "saddles_on_the_way": 4, "at_the_highest": "H turns on its O", "H_moves_Å": [4.55], "film's_change": {"furthest_move": "In by 0.60 Å", "move_over_0.5_Å": "2 In and 1 O", "bonds_broken": "1 In–O", "bonds_made": "2 In–O"}, "saddle": {"its_unstable_mode_moves_most": "H", "hydrogen": [{"nearest_O_Å": 0.966, "next_O_Å": 2.21, "between_those_O_Å": 2.88, "nearest_O's_metals": "Hf at 2.19 Å (5 O), Hf at 2.27 Å (6 O)", "Bader_charge_e": 0.55}], "atoms_within_3.5_Å_of_the_moving_H_xyz": "H 0.00 0.00 0.00; O -0.95 -0.05 0.15; O 1.00 -0.06 -1.97; In 1.22 1.80 -0.90; O 2.24 0.60 0.46; In -0.48 -1.49 -2.13; Hf -1.17 -1.78 1.60; O -0.76 2.20 -1.40; Hf -2.01 1.87 0.18; O 0.67 -2.51 1.17; O 0.19 -0.58 2.87; In 2.02 -1.02 2.00; O -1.24 2.06 2.02; In 2.92 -0.94 -1.15; O -2.26 -2.40 0.03", "imaginary_wavenumber_cm⁻¹": 223}, "end": {"hydrogen_is": "a hydroxyl", "hydrogen": [{"nearest_O_Å": 0.986, "next_O_Å": 1.78, "between_those_O_Å": 2.69, "nearest_O's_metals": "Hf at 2.15 Å (5 O), In at 2.36 Å (6 O), Hf at 2.62 Å (6 O)", "Bader_charge_e": 0.59}]}, "end_over_the_start_eV": {"r²SCAN": 0.32, "HSE06": 0.26, "DD-PBE0": 0.27, "HISS": 0.24, "HSE06, relaxed": 0.26}, "barrier_eV": {"r²SCAN": 0.49, "HSE06": 0.4, "DD-PBE0": 0.41, "HISS": 0.32, "HSE06, relaxed": 0.42}, "barrier's_range_across_methods": {"eV": 0.17, "percent_of_their_mean": 43}, "zero-point_change_eV": 0.02, "other_saddles_that_slow_it": [{"over_r²SCAN's_highest_eV": {"r²SCAN": -0.02, "HSE06": -0.06, "DD-PBE0": -0.05, "HISS": -0.05}, "imaginary_wavenumber_cm⁻¹": 386, "zero-point_change_eV": -0.06, "prefactor_THz": {"100 °C": 4.4, "250 °C": 2.1, "400 °C": 1.4}}, {"over_r²SCAN's_highest_eV": {"r²SCAN": -0.02, "HSE06": -0.05, "DD-PBE0": -0.05, "HISS": -0.04}, "imaginary_wavenumber_cm⁻¹": 48, "zero-point_change_eV": 0.01, "prefactor_THz": {"100 °C": 0.68, "250 °C": 0.61, "400 °C": 0.56}}], "rates": {"100 °C": {"prefactor_THz": 0.69, "log10_of_the_rate_per_second": {"r²SCAN": 5.0, "HSE06": 6.4, "DD-PBE0": 6.3, "HISS": 7.4, "HSE06, relaxed": 6.1}, "range_in_decades": 2.4, "H's_rate_over_D's": 1.3}, "250 °C": {"prefactor_THz": 0.8, "log10_of_the_rate_per_second": {"r²SCAN": 6.9, "HSE06": 7.9, "DD-PBE0": 7.8, "HISS": 8.6, "HSE06, relaxed": 7.7}, "range_in_decades": 1.8, "H's_rate_over_D's": 1.3}, "400 °C": {"prefactor_THz": 0.86, "log10_of_the_rate_per_second": {"r²SCAN": 7.9, "HSE06": 8.7, "DD-PBE0": 8.6, "HISS": 9.2, "HSE06, relaxed": 8.5}, "range_in_decades": 1.4, "H's_rate_over_D's": 1.3}}, "notes": ["Its rates, and H's over D's (in r²SCAN), count the other saddles given too, while the barrier and the prefactor beside them are those of r²SCAN's highest alone. A height over it is from single points at both saddles, as the search left them, with spin tested only at a narrow gap. Relaxed HSE06 takes HSE06's."]}, {"hop": "the proton moves to another O", "saddles_on_the_way": 2, "H_moves_Å": [2.0], "film's_change": {"furthest_move": "O by 0.83 Å", "move_over_0.5_Å": "2 O", "bonds_broken": "2 In–O", "bonds_made": "2 In–O"}, "saddle": {"its_unstable_mode_moves_most": "H", "hydrogen": [{"nearest_O_Å": 1.165, "next_O_Å": 1.33, "between_those_O_Å": 2.46, "nearest_O's_metals": "In at 2.20 Å (6 O), In at 2.26 Å (6 O), In at 2.28 Å (6 O)", "Bader_charge_e": 0.59}], "atoms_within_3.5_Å_of_the_moving_H_xyz": "H 0.00 0.00 0.00; O 0.08 0.89 -0.75; O 0.22 -0.77 1.06; In 2.21 0.13 -0.47; In -1.87 1.42 0.27; O -2.34 -0.28 -0.96; O 1.82 1.57 1.26; In 0.64 0.55 2.74; O 1.99 -1.78 -1.28; O -1.20 1.52 2.26; In -0.86 -2.50 1.56; In 0.04 1.28 -2.92; O 1.97 0.42 -2.75; O -0.69 -3.29 -0.57; In -1.87 -2.11 -2.02; O -0.48 -0.92 -3.33", "imaginary_wavenumber_cm⁻¹": 944}, "end": {"hydrogen_is": "a hydroxyl", "hydrogen": [{"nearest_O_Å": 0.975, "next_O_Å": 1.93, "between_those_O_Å": 2.62, "nearest_O's_metals": "In at 2.22 Å (6 O), In at 2.32 Å (6 O), In at 2.35 Å (6 O)", "Bader_charge_e": 0.59}]}, "end_over_the_start_eV": {"r²SCAN": 0.1, "HSE06": 0.08, "DD-PBE0": 0.08, "HISS": 0.08, "HSE06, relaxed": 0.0}, "barrier_eV": {"r²SCAN": 0.6, "HSE06": 0.7, "DD-PBE0": 0.7, "HISS": 0.85, "HSE06, relaxed": 0.71}, "barrier's_range_across_methods": {"eV": 0.24, "percent_of_their_mean": 34}, "zero-point_change_eV": -0.15, "rates": {"100 °C": {"prefactor_THz": 880.0, "log10_of_the_rate_per_second": {"r²SCAN": 6.8, "HSE06": 5.5, "DD-PBE0": 5.5, "HISS": 3.5, "HSE06, relaxed": 5.4}, "range_in_decades": 3.3, "H's_rate_over_D's": 4.9}, "250 °C": {"prefactor_THz": 210.0, "log10_of_the_rate_per_second": {"r²SCAN": 8.5, "HSE06": 7.6, "DD-PBE0": 7.6, "HISS": 6.2, "HSE06, relaxed": 7.5}, "range_in_decades": 2.3, "H's_rate_over_D's": 3.1}, "400 °C": {"prefactor_THz": 100.0, "log10_of_the_rate_per_second": {"r²SCAN": 9.5, "HSE06": 8.8, "DD-PBE0": 8.8, "HISS": 7.7, "HSE06, relaxed": 8.7}, "range_in_decades": 1.8, "H's_rate_over_D's": 2.4}}}, {"hop": "the proton moves to another O", "saddles_on_the_way": 1, "H_moves_Å": [1.36], "film's_change": {"furthest_move": "O by 0.77 Å", "move_over_0.5_Å": "1 O", "bonds_broken": "2 In–O", "bonds_made": "2 In–O"}, "saddle": {"its_unstable_mode_moves_most": "H", "hydrogen": [{"nearest_O_Å": 1.087, "next_O_Å": 1.44, "between_those_O_Å": 2.49, "nearest_O's_metals": "In at 2.14 Å (6 O), In at 2.16 Å (6 O), In at 2.26 Å (5 O)", "Bader_charge_e": 0.62}], "atoms_within_3.5_Å_of_the_moving_H_xyz": "H 0.00 0.00 0.00; O 0.57 -0.17 -0.91; O -0.28 0.25 1.39; In 1.25 1.84 -0.57; In 0.72 -2.23 -0.30; O -1.55 -1.90 -0.59; In -1.83 -1.08 1.79; O 0.79 -2.23 1.76; O -0.67 2.78 -0.94; O 2.55 1.08 1.36; In 1.80 -0.62 2.49; In 0.49 -0.32 -3.16; In -0.14 1.97 2.74; O 0.96 3.01 1.25; O 2.96 -1.69 0.13; O -3.12 1.12 -1.00; O 1.13 1.75 -2.79; In -2.72 -0.71 -2.06", "imaginary_wavenumber_cm⁻¹": 280}, "end": {"hydrogen_is": "a hydroxyl", "hydrogen": [{"nearest_O_Å": 0.978, "next_O_Å": 1.96, "between_those_O_Å": 2.67, "nearest_O's_metals": "In at 2.16 Å (6 O), In at 2.19 Å (6 O), In at 2.23 Å (5 O)", "Bader_charge_e": 0.6}]}, "end_over_the_start_eV": {"r²SCAN": 0.44, "HSE06": 0.46, "DD-PBE0": 0.46, "HISS": 0.51, "HSE06, relaxed": 0.46}, "barrier_eV": {"r²SCAN": 0.61, "HSE06": 0.62, "DD-PBE0": 0.62, "HISS": 0.68, "HSE06, relaxed": 0.61}, "barrier's_range_across_methods": {"eV": 0.07, "percent_of_their_mean": 11}, "zero-point_change_eV": -0.08, "rates": {"100 °C": {"prefactor_THz": 73.0, "log10_of_the_rate_per_second": {"r²SCAN": 5.7, "HSE06": 5.5, "DD-PBE0": 5.5, "HISS": 4.7, "HSE06, relaxed": 5.7}, "range_in_decades": 0.9, "H's_rate_over_D's": 2.3}, "250 °C": {"prefactor_THz": 36.0, "log10_of_the_rate_per_second": {"r²SCAN": 7.7, "HSE06": 7.6, "DD-PBE0": 7.6, "HISS": 7.0, "HSE06, relaxed": 7.7}, "range_in_decades": 0.7, "H's_rate_over_D's": 1.9}, "400 °C": {"prefactor_THz": 24.0, "log10_of_the_rate_per_second": {"r²SCAN": 8.8, "HSE06": 8.8, "DD-PBE0": 8.7, "HISS": 8.3, "HSE06, relaxed": 8.8}, "range_in_decades": 0.5, "H's_rate_over_D's": 1.7}}}]}, {"charge": "−1", "start": {"hydrogen_is": "H on metal", "hydrogen": [{"nearest_O_Å": 2.468, "its_metals": "In at 1.72 Å (3 O), In at 2.04 Å (6 O)", "Bader_charge_e": -0.35}]}, "search": "62 relaxations at neighbouring places, 30 NEBs and 34 saddles", "ionising": "It can give electrons to the conduction band, as it becomes a hydroxyl. In r²SCAN the lowest such way found has its top 0.73 eV over the start. That is only an upper bound, and has no rate, since the band lies well over its true edge at this k-point.", "hops": [{"hop": "from H on metal to a hydroxyl", "saddles_on_the_way": 3, "H_moves_Å": [2.13], "film's_change": {"furthest_move": "In by 1.09 Å", "move_over_0.5_Å": "1 In and 3 O", "bonds_broken": "3 In–O", "bonds_made": "1 In–O"}, "saddle": {"its_unstable_mode_moves_most": "H", "hydrogen": [{"nearest_O_Å": 1.534, "its_metals": "In at 1.76 Å (3 O), In at 2.34 Å (6 O)", "Bader_charge_e": -0.03}], "atoms_within_3.5_Å_of_the_moving_H_xyz": "H 0.00 0.00 0.00; O -0.87 -0.93 0.85; In 0.54 1.00 -1.34; In -2.18 0.60 0.61; O 0.66 -2.22 -1.24; Hf -0.39 -2.81 0.42; O 2.81 -0.93 0.46; O -2.35 0.95 -1.67; O 1.13 2.79 1.02; O -1.42 2.67 0.98; In 2.01 -0.90 2.38; O 0.73 0.60 3.15; O 2.59 1.62 -1.47; O 1.00 0.20 -3.26; O 0.64 -2.58 2.16; O -0.37 2.66 -2.24", "imaginary_wavenumber_cm⁻¹": 391}, "end": {"hydrogen_is": "a hydroxyl", "hydrogen": [{"nearest_O_Å": 0.97, "next_O_Å": 2.1, "between_those_O_Å": 3.04, "nearest_O's_metals": "In at 2.16 Å (5 O), Hf at 2.17 Å (6 O)", "Bader_charge_e": 0.57}], "trapped_electrons": {"of_the_highest_filled_level": "In with 3 O has 31% (and gains 0.82 e), In with 5 O has 10% (and gains 0.24 e)", "closest_of_those_metals": "In–In at 2.91 Å, against 3.27 in the perfect film"}}, "end_over_the_start_eV": {"r²SCAN": -0.78, "HSE06": -0.82, "DD-PBE0": -0.82, "HISS": -0.65}, "barrier_eV": {"r²SCAN": 0.32, "HSE06": 0.34, "DD-PBE0": 0.34, "HISS": 0.45}, "barrier's_range_across_methods": {"eV": 0.12, "percent_of_their_mean": 34}, "zero-point_change_eV": -0.06, "rates": {"100 °C": {"prefactor_THz": 15.0, "log10_of_the_rate_per_second": {"r²SCAN": 8.8, "HSE06": 8.5, "DD-PBE0": 8.6, "HISS": 7.2}, "range_in_decades": 1.7, "H's_rate_over_D's": 1.6}, "250 °C": {"prefactor_THz": 9.8, "log10_of_the_rate_per_second": {"r²SCAN": 9.9, "HSE06": 9.7, "DD-PBE0": 9.7, "HISS": 8.7}, "range_in_decades": 1.2, "H's_rate_over_D's": 1.4}, "400 °C": {"prefactor_THz": 8.0, "log10_of_the_rate_per_second": {"r²SCAN": 10.5, "HSE06": 10.3, "DD-PBE0": 10.3, "HISS": 9.6}, "range_in_decades": 0.9, "H's_rate_over_D's": 1.3}}}, {"hop": "H moves among the metals", "saddles_on_the_way": 3, "H_moves_Å": [2.75], "film's_change": {"furthest_move": "O by 1.77 Å", "move_over_0.5_Å": "8 O, 2 In and 1 Hf", "bonds_broken": "6 In–O and 1 Hf–O", "bonds_made": "6 In–O and 1 Hf–O"}, "saddle": {"its_unstable_mode_moves_most": "H", "hydrogen": [{"nearest_O_Å": 2.317, "its_metals": "In at 1.70 Å (3 O), In at 2.34 Å (6 O)", "Bader_charge_e": -0.29}], "atoms_within_3.5_Å_of_the_moving_H_xyz": "H 0.00 0.00 0.00; In 1.18 1.19 0.27; O -1.88 1.35 0.14; In 0.82 -1.52 -1.57; O 0.08 -0.36 2.34; O -1.15 -2.03 -0.59; O 1.40 -1.96 0.39; O 1.80 0.57 -1.72; In -2.65 -0.52 -0.57; In -1.50 0.90 2.37; O 0.27 2.94 -0.45; Hf 0.28 -2.32 2.08; O -0.30 -0.50 -3.13; O -2.81 -0.79 1.73", "imaginary_wavenumber_cm⁻¹": 119}, "end": {"hydrogen_is": "H on metal", "hydrogen": [{"nearest_O_Å": 2.447, "its_metals": "In at 1.91 Å (4 O), In at 2.13 Å (5 O), In at 2.18 Å (6 O)", "Bader_charge_e": -0.48}]}, "end_over_the_start_eV": {"r²SCAN": 0.61, "HSE06": 0.63, "DD-PBE0": 0.63, "HISS": 0.65}, "barrier_eV": {"r²SCAN": 0.91, "HSE06": 0.92, "DD-PBE0": 0.91, "HISS": 0.97}, "barrier's_range_across_methods": {"eV": 0.06, "percent_of_their_mean": 7}, "zero-point_change_eV": -0.02, "rates": {"100 °C": {"prefactor_THz": 12.0, "log10_of_the_rate_per_second": {"r²SCAN": 0.9, "HSE06": 0.7, "DD-PBE0": 0.7, "HISS": 0.0}, "range_in_decades": 0.8, "H's_rate_over_D's": 1.0}, "250 °C": {"prefactor_THz": 12.0, "log10_of_the_rate_per_second": {"r²SCAN": 4.4, "HSE06": 4.2, "DD-PBE0": 4.3, "HISS": 3.8}, "range_in_decades": 0.6, "H's_rate_over_D's": 1.0}, "400 °C": {"prefactor_THz": 12.0, "log10_of_the_rate_per_second": {"r²SCAN": 6.3, "HSE06": 6.2, "DD-PBE0": 6.2, "HISS": 5.8}, "range_in_decades": 0.5, "H's_rate_over_D's": 1.0}}}], "notes": ["At the start, relaxing in HSE06 led to another structure, with a move of 0.6 Å, so that has no value."]}], "note_on_the_runs": "A run of rough relaxations has up to four, with the time of all and the steps of the longest.", "run_times": ["rough r²SCAN relaxations of a search, in our DFT code, 22 runs (156 atoms): 269 to 2,390 s each on 4 vCPUs (AMD EPYC, Intel Xeon).", "rough r²SCAN bands, with their saddles and descents, in our DFT code, 54 runs (156 atoms): 290 to 8,306 s each on 4 vCPUs (AMD EPYC, Intel Xeon).", "r²SCAN saddle search and single point, in our DFT code, 6 runs (156 atoms): 311 to 840 s each on 8 vCPUs (AMD EPYC, Intel Xeon).", "single points in HSE06, DD-PBE0, HISS, with the search for lower states, in our DFT code, 10 runs (156 atoms): 797 to 1,424 s each on 16 vCPUs (AMD EPYC, Intel Xeon).", "HSE06 saddle search and single point, in our DFT code, 5 runs (156 atoms): 943 to 1,601 s each on 16 vCPUs (AMD EPYC).", "r²SCAN relaxation and single point, in our DFT code, 5 runs (156 atoms): 317 to 840 s each on 8 vCPUs (AMD EPYC, Intel Xeon).", "HSE06 relaxation and single point, in our DFT code, 5 runs (156 atoms): 435 to 876 s each on 16 vCPUs (AMD EPYC, Intel Xeon).", "the whole cell's rough r²SCAN force constants, by finite differences, in our DFT code, 4 runs (156 atoms): 2,617 to 3,224 s each on 16 vCPUs (AMD EPYC).", "the whole cell's rough r²SCAN force constants, by finite differences, in our DFT code, 5 runs (156 atoms): 169 to 193 s each on one H100.", "single points in r²SCAN, HSE06, DD-PBE0, HISS, with the search for lower states, in our DFT code, 3 runs (156 atoms): 67 to 95 s each on one H100."]}